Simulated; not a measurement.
{"film": "Rh", "face": "Rh(100)", "precursor": "Rh(hfac)(CO)2", "co_reactants": ["SiH4"], "abbreviations": {"Hhfac": "hexafluoroacetylacetone (enol), C5H2O2F6", "hfac": "hexafluoroacetylacetonate, C5HO2F6"}, "about": "A calculated cycle of thermal atomic layer deposition (ALD), in growth on one face of the film itself, so it says nothing of nucleation on another material. Its values are calculated, and use a measurement only where they say so. The precursor and the process may never have been tried, and volatility wasn't calculated. * marks an adsorbed species, (g) a gas and (s) a solid. Formulas show which atoms are joined, and no multiple bonds.", "caveat": "In rev-vdW-DF2's tests of this slab with Cl, CO and an adatom, a finer k-mesh than the energies' moved an energy of adsorption by up to 0.01 eV (0.6%), a wider cell (where the site was the same) by 0.007 eV (0.4%), and more held layers by 0.02 eV (1.1%), where the percentages are of those energies' mean size.", "series": ["Thermal ALD on Rh(100) with SiH4, in which the metal's precursor changes", "Thermal ALD on Rh(100) from Rh(hfac)(CO)2, in which the co-reactant changes", "Thermal ALD from Rh(hfac)(CO)2 and SiH4, in which the film or its face changes"], "conditions": "Rh(hfac)(CO)2 at 10 Pa for 2 s, then SiH4 at 100 Pa for 10 s, each followed by 5 s in vacuum.", "method": {"slab": "The slab was cut from the crystal at rev-vdW-DF2's lattice (a = 3.811 Å), and is 7.6 Å thick, with its lowest 60% of atoms held. In rev-vdW-DF2 its surface energy is 14% above that of the lowest face that was tried, (111).", "dft": "Plane-wave PAW DFT in our DFT code. Each adsorbed fragment and each step was calculated alone on a slab about 11 to 14 Å wide. Learned potentials proposed poses and paths, and rev-vdW-DF2 gave the structures and the adsorbates' harmonic vibrations. r²SCAN+rVV10, optB88-vdW and RPBE are single points on those. optB88-vdW is close kin to rev-vdW-DF2, so their agreement shows little. RPBE has no dispersion, and can leave a molecule unbound on those structures, which acts as a false barrier to its landing, so its kinetics means little for bulky precursors.", "network": "The steps were listed by rule: the loss of each ligand, the scissions of small fragments, chosen transfers of H and of ligands, and the ways to volatile products. A step outside that list may be faster. A metal complex or silane that any of our cycles doses is taken only in the pose in which it lands, even where a step makes it on the face. Some have a form that is lower by 0.2 to about 2 eV, so such a step can be far too slow. A larger ligand breaks down only by the one or two routes that a rough search with the learned potential PET-MAD found easiest, and takes H in one order. That choice matters: for one Ru precursor, adding other cycles' carbon fragments cut the growth 7 to 600 times, and the precursor's own deposition thousands of times.", "rates": "Harmonic transition-state theory, on the adsorbates' own modes less a saddle's lowest, with those under 50 cm⁻¹ raised to that, and ideal gases with their full entropy. There's no tunnelling, and equivalent paths count once. Diffusion and a molecule's landing in its adsorbed state are assumed to have no barrier. An atom joins or leaves a solid, with no barrier, as a bare adatom. On a flat face a lone one usually lies well above the solid, so the last ligand may leave more easily at a real step or island. A metal atom can also do so with one of the face's O, as at a kink, and in a further run with one halogen. Either can give etching, which may or may not be real. Where DFT's layers of a compound film's own elements, or of Al or Zn, gather into islands, atoms also pass straight between those and the solids, which can speed etching as well as growth, though a step's values are a lone adatom's. Other atoms first have to leave theirs.", "simulation": "Our own mean-field rate equations, with 15 sites a nm² and nothing fitted to measurements, ran from the clean face for up to 100 cycles. Residues can go on building up for thousands, so even a growth that isn't marked as still changing may later fall, or stop. By-products never return, one with a metal, Si or B but no C or H leaves no faster than its vapour pressure in that functional allows (where it isn't also a reactant, and the calculated solids and 100 Pa of O2 can make it up; RPBE's is often many powers of ten above the others', and can give false etching), and the face keeps its structure. In a cycle, residues stay on top and block the face, and a solid that their chemical potentials favour is only noted. The precursor was also run by itself, on the steps that all its cycles on this face share, and once more with its metal's carbides, nitrides, oxides and phosphides free to grow and one atomic layer of the film within reach. Any carbon of its own can also become graphite, with no barrier, in a third such run, and in no other. In those three its own O, and its N except on a nitride, are crowded as its other fragments are. No other solid has a surface of its own, so the model can miss the growth of an oxide that ends a real window. The cycles ended sooner only where they repeated exactly, or were very slow to integrate. Any others are marked as still changing if their deposit varied by over 5% plus 0.005 atoms a nm² in the last 30, unless they swing. A swing's mean can depend on the time steps. Si or B that nothing takes up stays adsorbed, so its dose limits itself by assumption. Bare foreign adatoms that are under 1e-20 a site name no solid, unless the face also holds islands of them, or bare carbon chains.", "crowding": "A fragment's binding weakens as in DFT's layers of it, or of one with the same two or more atoms other than H, and steeply beyond the densest, which a small cell can make too sharp for a large ligand. Any other, and NH3, is raised by the layer's spreading pressure times its van der Waals footprint, and if it's volatile by at most its binding. Any attraction in DFT's layers is left out, unless single atoms gather into islands. A gas with a calculated vapour pressure counts as volatile above 1e-4 Pa, a sharp switch that can itself start or stop the growth. Only this cycle's own layers lend their curves, so another cycle on this face may crowd the same fragment differently. A molecule that may lie on top of the layer takes almost no room, so one that evaporates slowly can pile up past a layer. A metal complex's saddle is raised as its reactants are, and any other by the mean of its two sides. There are no hydrogen bonds between unlike species, so NH3 and H2O are hindered too much. In 5678 of our rev-vdW-DF2 calculations of a fragment or a saddle in a layer of another, made after this rule was chosen, the mean rise was 0.52 eV, and 0.80 eV by this rule, whose mean error was 0.50 eV (77% of the rises' mean size). 40% of those layers were of O, CO, Cl or F, and 75% on pure metals. A full layer can jam, since a step's products need their whole size in it, which can give a false lack of growth. Growth can be very sensitive to those sizes: making one residue 7% smaller cut one cycle's a hundredfold, and giving fragments that differ only in H their own sizes, in place of one, moved some onsets by over 200 K, in several functionals alike. The model also assumes that H crowds only H, that bare metal atoms crowd only each other, that a co-reactant's own O, N, halogen, Si, B, Al or Zn species crowd only each other (but for O beside a halide or oxide precursor), and that all the rest crowd each other. In DFT's layers those groups do crowd each other. The assumption stands in for a real layer's defects and for reactions on top of it, so the groups' amounts can add up to more than a real face holds. One further run has a single group. Where a layer was calculated in two cells, and its lone fragment binds more strongly in the wider one than in the narrower, that gain is left out, as is any smaller repulsion."}, "checks_against_measurements": ["This model missed our pass mark against published processes (70% of each outcome right, and temperatures within 50 K, better than guessing their median and 75% in order). So did an earlier version, whose cases guided its changes. It ran at its own doses, on flat faces, and is fitted to no case, but wasn't built blind to any. Growth counted, self-limited or not, at any temperature that the paper tried, unless one foreign solid stayed favoured. The figures are rev-vdW-DF2's. Its new cases are too few for a pass. Of 6 processes that grew the metal, it grew it in 3, but all of those are just old cases with one more dose. In 6 that grew an oxide or a nitride, it grew no metal, but nothing else either. For 7 precursors, its temperatures of decomposition were a mean 219 K from the published ones (42% of the absolute temperature; +162 K with its sign), or 120 K (23%; +40 K) if their carbon can become graphite, against 85 K for guessing their median. Many of the published ones are only upper bounds, and one is disputed. On the old cases, which are no test of the changes, it grew the metal in 19 of the 24 that did (RPBE in 4, and rev-vdW-DF2 in 2 if every adsorbate crowds every other), and wrongly in 3 of the 11 that didn't. It was off by 78 K (16%; +58 K) in 18 lowest reported temperatures of growth, against 47 K for guessing, and by 267 K (50%; +255 K) in 8 of decomposition, or 126 K (24%; +37 K) with graphite, against 86 K. Temperatures outside 50 to 650 °C count as those ends, and without graphite 9 of the 15 precursors didn't decompose below 650 °C. Most of the processes that grew the metal burn the ligands of Ru, Rh or Ir, and none confirms the model's growth from a chloride, or of a silicide or an aluminide.", "The model also missed our pass mark on published processes for Co, Cu, Ni, Pt, W and four nitrides, with no silicide or aluminide among them. They were listed beforehand, but the model was then changed after runs on closely related cycles, and a few weren't calculated. In rev-vdW-DF2 it grew the metal in 13 of 15 that did (7 if every adsorbate crowds every other, and 4 in RPBE), though two of those were only a Cu precursor's own decomposition. The count stayed at 13 until more of nitrogen's steps were added, which made it 14, but that came after these results had been seen, so the gain is no test. It grew the metal in just 2 of 12 more that had been set aside as poorer tests. It grew a conducting nitride in 2 of 10 that did, and only from 450 °C. Of 28 that gave an oxide, another nitride or nothing, it wrongly grew the conductor in 11 (4 with that crowding), and nothing in 14. With O₂ or O₃ as the only co-reactant, all 12 processes of Co, Cu, Ni and W really gave oxides, but it gave the metal in 7. It was off by a mean 122 K (23% of the absolute temperature; +89 K with its sign) in 11 lowest reported temperatures of growth, most of all on the nitrides, against 79 K for guessing their median. In 11 temperatures of decomposition, many only bounds and none on Cu or Ni, it was off by 264 K (51%; +264 K), or 135 K (26%; +84 K) with graphite, against 66 K. Those figures count as 650 °C the 2 that didn't grow below that, and the 7 that didn't decompose (1 with graphite).", "Against the tabulated enthalpies of 26 whole reactions of 12 precursors (halides, carbonyls and RuO₄), for each molecule of precursor, the mean absolute error was 1.57 eV (47% of the mean size) in rev-vdW-DF2, 1.59 (47%) in r²SCAN+rVV10, 1.94 (57%) in optB88-vdW and 1.76 (52%) in RPBE. Every one was too far uphill in every method, so the methods' spread doesn't show this error. VASP repeated three of them in all but RPBE, and was a further 0.05 to 0.36 eV uphill (2% to 13% of the error). In rev-vdW-DF2, 93 differences between them of over 0.3 eV (5.1 on average) were 15% off, and 95% had the right sign. So rev-vdW-DF2 missed our pass mark (0.5 eV and 15%). For 3 that burn two precursors' ligands, the mean absolute error was 5.53 eV (8.9% of the mean size) in rev-vdW-DF2, 4.46 (7.1%) in r²SCAN+rVV10, 5.67 (9.1%) in optB88-vdW and 4.88 (7.8%) in RPBE. So rev-vdW-DF2 missed our pass mark (the same).", "Against 15 barriers of small molecules on Ru, Rh, Ir and NiAl, derived from measurements (three are those of functionals that match molecular beams, one of them RPBE), the mean absolute error was 0.41 eV (46% of the mean size) in rev-vdW-DF2, 0.50 (55%) in r²SCAN+rVV10, 0.35 (39%) in optB88-vdW and 0.16 (18%) in RPBE. On average rev-vdW-DF2 put the 7 from the gas 0.56 eV (77%) too low, the 5 splittings on the surface 0.29 eV (31%) too low and the 3 recombinations 0.28 eV (22%) too high. In rev-vdW-DF2, 29 differences between them of over 0.2 eV (0.87 on average) were 58% off, and 86% had the right sign. So rev-vdW-DF2 missed our pass mark (0.2 eV and 25%, with differences under 50% off and 85% right in sign). RPBE met it. Trends between faces are barely tested. No measured case had a halogen, a precursor or a large ligand, or was on Mo or a silicide.", "Against 9 binding energies of H, O and small molecules on Ru, Rh and Ir, derived from measurements, the mean absolute error was 0.33 eV (29% of the mean size) in rev-vdW-DF2, 0.49 (43%) in r²SCAN+rVV10, 0.33 (29%) in optB88-vdW and 0.29 (25%) in RPBE. In rev-vdW-DF2, all of them were too strong. RPBE's error is mostly that of NH₃ and two alkanes, which it binds too weakly or not at all. In rev-vdW-DF2, 7 differences between them of over 0.2 eV (0.61 on average) were 25% off, and 100% had the right sign. So rev-vdW-DF2 missed our pass mark (0.2 eV and 25%, with differences under 50% off and 85% right in sign). Trends between faces are barely tested. No measured case had a halogen, a precursor or a large ligand, or was on Mo or a compound."], "this_network": {"fragments": 71, "steps": {"with a saddle": 93, "with no saddle on their lowest proposed path": 3, "with an estimated top": 1, "dropped, since a fragment of theirs falls apart by itself": 4}, "layers": 14}, "how_steps_are_given": "Each functional's list is the reaction energy and the barrier (electronic, in eV), and log10 of the rate constant per second at 200, 300 and 400 °C. All are for the bare face, and count from reactants that lie apart, so crowding changes them. A rate is the constant times each reactant's coverage, and a landing's is for one site at its dose's pressure. The bonds and the prefactor are rev-vdW-DF2's, and the prefactor goes with the electronic barrier at 300 °C. The lists of fastest steps rank only scissions, chosen transfers and desorption, and not additions or most other reverse steps, which may be faster.", "cycle": {"simulation": "rev-vdW-DF2's at 400 °C", "outcome": "no growth of Rh, with solid Si favoured", "route": "A closed route for one unit of film, which doesn't run at any useful rate. It's pieced together from the commonest steps in any of that simulation's cycles, with a preference for taking up a co-reactant and for ordinary by-products.", "net": {"reaction": "Rh(hfac)(CO)2(g) + 1/2 SiH4(g) → Rh(s) + 1/2 SiH3OC(CF3)(CHC(CF3)(O))(g) + 1/2 Hhfac(g) + 2 CO(g)", "electronic energy, and free energy at 200, 300 and 400 °C with each gas at 1 bar, in eV": {"rev-vdW-DF2": [1.05, -0.13, -0.36, -0.59], "r²SCAN+rVV10": [1.16, -0.02, -0.25, -0.48], "optB88-vdW": [1.07, -0.11, -0.34, -0.57], "RPBE": [1.22, 0.05, -0.19, -0.41]}, "agreement": "The functionals agree on the sign at 300 °C, where they differ by up to 0.17 eV, or 60% of its mean size.", "by_other_methods": {"about": "Enthalpy at 298 K, partly from measurement. The gases and the solid's free atoms are in each method, in Gaussians, with rev-vdW-DF2's vibrations. The atoms condense by their elements' measured enthalpies of sublimation (CRC Handbook, 2000), and a compound forms from its elements in rev-vdW-DF2. It has no spin–orbit coupling, whose lowering of a heavy atom would put deposition further downhill. No rate or simulation uses it. Against the tabulated enthalpies of 12 reductions of gaseous halides and oxides by H₂, the mean absolute error was 0.46 eV (20% of the mean size) in ωB97M-V, 0.55 (23%) in ωB97M(2) and 0.35 (15%) in CCSD(T). So ωB97M-V missed our pass mark (0.5 eV and 15%). On the 26 reactions by which the slabs' methods were checked, the mean absolute error was 0.72 eV (21% of the mean size) in ωB97M-V, 0.85 (25%) in ωB97M(2) and 0.32 (9.4%) in CCSD(T). On the 3 that burn ligands, the mean absolute error was 1.68 eV (2.7% of the mean size) in ωB97M-V, 1.68 (2.7%) in ωB97M(2) and 0.32 (2.1%) in CCSD(T) (on the 1 that gave a value). No scored case had Rh or Ir.", "enthalpy_at_25_°C_eV": {"CCSD(T)": 0.31, "ωB97M-V": -0.1, "ωB97M(2)": 0.51}}}, "doses": [{"dose": "Rh(hfac)(CO)2", "sum": "Rh(hfac)(CO)2(g) → Rh(s) + 1/2 Hhfac(g) + CF3CO* + 2 CO(g) + 1/2 C*", "steps": [{"step": "Rh(hfac)(CO)2(g) → Rh(hfac)(CO)2*", "rev-vdW-DF2": [-4.26, 0.0, 3.6, 3.6, 3.5], "r²SCAN+rVV10": [-5.2, 0.0, 3.6, 3.6, 3.5], "optB88-vdW": [-4.24, 0.0, 3.6, 3.6, 3.5], "RPBE": [-1.37, 0.0, 3.6, 3.6, 3.5]}, {"step": "Rh(hfac)(CO)2* → Rh(hfac)(CO)* + CO*", "rev-vdW-DF2": [-0.08, 0.22, 10.6, 11.0, 11.3], "r²SCAN+rVV10": [-0.05, 0.2, 10.8, 11.2, 11.5], "optB88-vdW": [-0.08, 0.21, 10.7, 11.1, 11.4], "RPBE": [-0.2, 0.19, 10.9, 11.3, 11.5], "bonds_at_the_saddle": "Rh–C 2.76 Å", "log10_prefactor": 12.9}, {"step": "Rh(hfac)(CO)* → Rh(hfac)* + CO*", "rev-vdW-DF2": [0.27, 0.46, 8.0, 8.9, 9.5], "r²SCAN+rVV10": [0.27, 0.43, 8.4, 9.2, 9.7], "optB88-vdW": [0.27, 0.45, 8.1, 8.9, 9.5], "RPBE": [0.26, 0.47, 7.9, 8.8, 9.4], "bonds_at_the_saddle": "Rh–C 2.78 Å", "log10_prefactor": 12.9}, {"step": "Rh(hfac)* → Rh* + hfac*", "rev-vdW-DF2": [-0.06, 0.33, 8.8, 9.4, 9.8], "r²SCAN+rVV10": [-0.02, 0.31, 9.0, 9.6, 10.0], "optB88-vdW": [-0.07, 0.32, 8.9, 9.5, 9.9], "RPBE": [-0.18, 0.39, 8.2, 8.9, 9.4], "bonds_at_the_saddle": "Rh–O 2.92 Å", "log10_prefactor": 12.3}, {"step": "hfac* → CHC(CF3)O* + CF3CO*", "times": "1/2", "rev-vdW-DF2": [-0.51, 0.6, 7.1, 8.2, 8.9], "r²SCAN+rVV10": [-0.62, 0.58, 7.3, 8.4, 9.1], "optB88-vdW": [-0.46, 0.64, 6.7, 7.9, 8.7], "RPBE": [-0.5, 0.63, 6.8, 7.9, 8.8], "bonds_at_the_saddle": "C–C 1.90 Å", "log10_prefactor": 13.5}, {"step": "CHC(CF3)O* → CC(CF3)O* + H*", "times": "1/2", "rev-vdW-DF2": [0.24, 0.87, 5.6, 7.0, 8.0], "r²SCAN+rVV10": [0.24, 0.91, 5.1, 6.6, 7.7], "optB88-vdW": [0.33, 0.95, 4.7, 6.2, 7.4], "RPBE": [0.16, 0.81, 6.2, 7.5, 8.4], "bonds_at_the_saddle": "C–H 1.56 Å", "log10_prefactor": 14.6}, {"step": "hfac* + H* → Hhfac*", "times": "1/2", "rev-vdW-DF2": [-0.01, 0.9, 3.7, 5.3, 6.5], "r²SCAN+rVV10": [0.05, 1.01, 2.6, 4.4, 5.7], "optB88-vdW": [0.0, 0.93, 3.4, 5.1, 6.3], "RPBE": [0.02, 0.93, 3.4, 5.0, 6.2], "bonds_at_the_saddle": "O–H 1.36 Å", "log10_prefactor": 13.2}, {"step": "Hhfac* → Hhfac(g)", "times": "1/2", "rev-vdW-DF2": [2.41, 2.41, -6.2, -1.8, 1.3], "r²SCAN+rVV10": [3.06, 3.06, -13.1, -7.5, -3.6], "optB88-vdW": [2.47, 2.47, -6.8, -2.3, 0.9], "RPBE": [0.42, 0.42, 13.0, 13.1, 13.1], "log10_prefactor": 19.4}, {"step": "CC(CF3)O* → CF3CO* + C*", "times": "1/2", "rev-vdW-DF2": [-1.2, 0.73, 5.5, 6.8, 7.7], "r²SCAN+rVV10": [-1.4, 0.72, 5.6, 6.9, 7.8], "optB88-vdW": [-1.12, 0.79, 4.9, 6.3, 7.3], "RPBE": [-0.96, 0.8, 4.7, 6.2, 7.2], "bonds_at_the_saddle": "C–C 1.85 Å", "log10_prefactor": 13.2}, {"step": "CO* → CO(g)", "times": "2", "rev-vdW-DF2": [2.12, 2.12, -6.1, -2.3, 0.3], "r²SCAN+rVV10": [2.33, 2.33, -8.4, -4.2, -1.3], "optB88-vdW": [2.06, 2.06, -5.5, -1.8, 0.7], "RPBE": [1.66, 1.66, -1.3, 1.7, 3.7], "log10_prefactor": 16.3}, {"step": "Rh* → Rh(s)", "reaction_energy_eV": {"rev-vdW-DF2": -0.83, "r²SCAN+rVV10": -0.84, "optB88-vdW": -0.76, "RPBE": -0.67}}]}, {"dose": "SiH4", "sum": "CF3CO* + 1/2 SiH4(g) + 1/2 C* → 1/2 SiH3OC(CF3)(CHC(CF3)(O))(g)", "steps": [{"step": "CF3CO* + C* → CC(CF3)O*", "times": "1/2", "rev-vdW-DF2": [1.2, 1.93, -7.2, -3.6, -1.1], "r²SCAN+rVV10": [1.4, 2.11, -9.2, -5.2, -2.5], "optB88-vdW": [1.12, 1.91, -7.0, -3.5, -1.0], "RPBE": [0.96, 1.76, -5.5, -2.2, 0.2], "bonds_at_the_saddle": "C–C 1.85 Å", "log10_prefactor": 13.3}, {"step": "SiH4(g) → SiH* + 3 H*", "times": "1/2", "note": "No minimum was found for SiH4*, whose pieces stand for it.", "rev-vdW-DF2": [-4.11, 0.0, 5.2, 5.1, 5.1], "r²SCAN+rVV10": [-4.72, 0.0, 5.2, 5.1, 5.1], "optB88-vdW": [-3.85, 0.0, 5.2, 5.1, 5.1], "RPBE": [-3.22, 0.0, 5.2, 5.1, 5.1]}, {"step": "CC(CF3)O* + H* → CHC(CF3)O*", "times": "1/2", "rev-vdW-DF2": [-0.24, 0.63, 5.9, 7.1, 8.0], "r²SCAN+rVV10": [-0.24, 0.67, 5.5, 6.8, 7.7], "optB88-vdW": [-0.33, 0.62, 6.0, 7.2, 8.0], "RPBE": [-0.16, 0.65, 5.7, 6.9, 7.8], "bonds_at_the_saddle": "C–H 1.56 Å", "log10_prefactor": 12.6}, {"step": "CHC(CF3)O* + CF3CO* → hfac*", "times": "1/2", "rev-vdW-DF2": [0.51, 1.11, 0.8, 2.9, 4.4], "r²SCAN+rVV10": [0.62, 1.2, -0.2, 2.1, 3.7], "optB88-vdW": [0.46, 1.1, 1.0, 3.0, 4.5], "RPBE": [0.5, 1.13, 0.6, 2.7, 4.2], "bonds_at_the_saddle": "C–C 1.90 Å", "log10_prefactor": 12.7}, {"step": "hfac* + SiH* + H* → SiH2OC(CF3)(CHC(CF3)(O))*", "times": "1/2", "note": "In DFT further bonds parted beyond its top. No minimum was found for SiH2*, whose pieces stand for it.", "rev-vdW-DF2": [1.4, 1.43, -3.4, -0.7, 1.2], "r²SCAN+rVV10": [1.6, 1.63, -5.5, -2.4, -0.3], "optB88-vdW": [1.25, 1.29, -1.9, 0.5, 2.3], "RPBE": [1.45, 1.48, -4.0, -1.2, 0.8], "bonds_at_the_saddle": "O–Si 1.78 Å", "log10_prefactor": 11.9}, {"step": "SiH2OC(CF3)(CHC(CF3)(O))* + H* → SiH3OC(CF3)(CHC(CF3)(O))*", "times": "1/2", "rev-vdW-DF2": [1.14, 1.27, -0.6, 1.8, 3.5], "r²SCAN+rVV10": [1.3, 1.41, -2.2, 0.5, 2.4], "optB88-vdW": [1.0, 1.17, 0.4, 2.6, 4.2], "RPBE": [1.05, 1.22, -0.2, 2.2, 3.8], "bonds_at_the_saddle": "Si–H 1.58 Å", "log10_prefactor": 12.9}, {"step": "SiH3OC(CF3)(CHC(CF3)(O))* → SiH3OC(CF3)(CHC(CF3)(O))(g)", "times": "1/2", "rev-vdW-DF2": [2.7, 2.7, -8.8, -3.8, -0.4], "r²SCAN+rVV10": [3.39, 3.39, -16.1, -9.9, -5.5], "optB88-vdW": [2.79, 2.79, -9.7, -4.6, -1.0], "RPBE": [0.4, 0.4, 13.0, 13.1, 13.1], "log10_prefactor": 19.9}]}]}, "competing_reactions": {"fastest_steps_of_each_reactant_and_ligand": {"Rh(hfac)(CO)2*": [{"step": "Rh(hfac)(CO)2* → Rh(hfac)(CO)* + CO*", "values": "as above"}, {"step": "Rh(hfac)(CO)2* → Rh(CO)2* + hfac*", "rev-vdW-DF2": [0.1, 0.91, 3.9, 5.5, 6.7], "r²SCAN+rVV10": [0.18, 0.93, 3.6, 5.3, 6.5], "optB88-vdW": [0.1, 0.9, 3.9, 5.5, 6.7], "RPBE": [-0.17, 0.87, 4.2, 5.8, 7.0], "bonds_at_the_saddle": "Rh–O 2.82 Å", "log10_prefactor": 13.5}, {"step": "Rh(hfac)(CO)2* → Rh(CF3C(O)CC(CF3)O)(CO)2* + H*", "rev-vdW-DF2": [0.31, 1.14, 2.6, 4.5, 5.8], "r²SCAN+rVV10": [0.29, 1.2, 2.0, 4.0, 5.4], "optB88-vdW": [0.4, 1.23, 1.7, 3.7, 5.2], "RPBE": [0.28, 1.21, 1.8, 3.9, 5.3], "bonds_at_the_saddle": "C–H 1.62 Å", "log10_prefactor": 14.5}, {"step": "Rh(hfac)(CO)2* → Rh(hfac)(CO)2(g)", "rev-vdW-DF2": [4.26, 4.26, -25.9, -18.0, -12.5], "r²SCAN+rVV10": [5.2, 5.2, -36.0, -26.3, -19.5], "optB88-vdW": [4.24, 4.24, -25.7, -17.8, -12.3], "RPBE": [1.37, 1.37, 4.9, 7.4, 9.2], "log10_prefactor": 19.4}], "CO*": [{"step": "CO* → CO(g)", "values": "as above"}, {"step": "CO* → C* + O*", "rev-vdW-DF2": [0.24, 2.0, -8.6, -5.0, -2.5], "r²SCAN+rVV10": [0.05, 2.01, -8.7, -5.1, -2.5], "optB88-vdW": [0.37, 2.13, -10.0, -6.1, -3.4], "RPBE": [0.64, 2.31, -11.9, -7.7, -4.8], "bonds_at_the_saddle": "C–O 1.87 Å", "log10_prefactor": 12.6}], "hfac*": [{"step": "hfac* → CF3C(O)CC(CF3)O* + H*", "rev-vdW-DF2": [-0.26, 0.57, 8.5, 9.4, 9.9], "r²SCAN+rVV10": [-0.37, 0.54, 8.9, 9.6, 10.2], "optB88-vdW": [-0.17, 0.68, 7.4, 8.4, 9.1], "RPBE": [-0.12, 0.66, 7.6, 8.6, 9.3], "bonds_at_the_saddle": "C–H 1.44 Å", "log10_prefactor": 14.4}, {"step": "hfac* → CHC(CF3)O* + CF3CO*", "values": "as above"}]}, "the_precursor_alone": {"about": "One dose and purge of the precursor on the clean face at 400 °C, in rev-vdW-DF2's simulation.", "gases_given_off_less_taken_up_per_nm2": {"CO(g)": 5.4, "Rh(hfac)(CO)2(g)": -2.6, "HF(g)": 2.6, "CO2(g)": 2.3, "CF3CHO(g)": 0.047, "H2(g)": 0.011}, "left_on_each_nm2": {"CF*": 5.8, "CCF3*": 2.0, "CF3CO*": 0.42, "F*": 0.12}, "one_of_its_routes": "Rh(hfac)(CO)2(g) → Rh(s) + CCF3* + CO2(g) + 2 CO(g) + HF(g) + 2 CF*", "steps": [{"step": "Rh(hfac)(CO)2(g) → Rh(hfac)(CO)2*", "values": "as above"}, {"step": "Rh(hfac)(CO)2* → Rh(hfac)(CO)* + CO*", "values": "as above"}, {"step": "Rh(hfac)(CO)* → Rh(hfac)* + CO*", "values": "as above"}, {"step": "Rh(hfac)* → Rh* + hfac*", "values": "as above"}, {"step": "hfac* → CF3C(O)CC(CF3)O* + H*", "values": "as above"}, {"step": "CF3C(O)CC(CF3)O* → CF2C(O)CC(CF3)O* + F*", "rev-vdW-DF2": [0.01, 0.98, 2.8, 4.6, 5.9], "r²SCAN+rVV10": [-0.07, 1.01, 2.5, 4.4, 5.7], "optB88-vdW": [-0.03, 0.95, 3.2, 4.9, 6.1], "RPBE": [0.15, 1.14, 1.1, 3.2, 4.7], "bonds_at_the_saddle": "C–F 1.89 Å", "log10_prefactor": 13.3}, {"step": "CF2C(O)CC(CF3)O* → CF3C(O)CC(CF)O* + F*", "rev-vdW-DF2": [-0.7, 0.52, 7.9, 8.9, 9.6], "r²SCAN+rVV10": [-0.8, 0.59, 7.2, 8.3, 9.0], "optB88-vdW": [-0.77, 0.44, 8.8, 9.6, 10.2], "RPBE": [-0.77, 0.41, 9.1, 9.9, 10.4], "bonds_at_the_saddle": "C–F 1.91 Å", "log10_prefactor": 13.5}, {"step": "CF3C(O)CC(CF)O* → CF3C(O)CCO* + CF*", "rev-vdW-DF2": [-0.49, 0.87, 4.9, 6.5, 7.6], "r²SCAN+rVV10": [-0.55, 0.91, 4.5, 6.2, 7.3], "optB88-vdW": [-0.39, 0.88, 4.8, 6.4, 7.5], "RPBE": [-0.45, 0.86, 5.0, 6.6, 7.7], "bonds_at_the_saddle": "C–C 2.18 Å", "log10_prefactor": 14.1}, {"step": "CF3C(O)CCO* → CC(CF3)O* + CO*", "rev-vdW-DF2": [-0.71, 0.54, 7.8, 8.7, 9.4], "r²SCAN+rVV10": [-0.74, 0.53, 7.8, 8.8, 9.4], "optB88-vdW": [-0.69, 0.53, 7.8, 8.8, 9.4], "RPBE": [-0.97, 0.52, 7.9, 8.9, 9.5], "bonds_at_the_saddle": "C–C 1.95 Å", "log10_prefactor": 13.5}, {"step": "CC(CF3)O* → CF3CO* + C*", "values": "as above"}, {"step": "CF3CO* → CCF3* + O*", "rev-vdW-DF2": [-0.23, 1.03, 2.4, 4.3, 5.6], "r²SCAN+rVV10": [-0.32, 1.11, 1.6, 3.6, 5.0], "optB88-vdW": [-0.18, 1.01, 2.6, 4.5, 5.8], "RPBE": [-0.13, 1.02, 2.5, 4.4, 5.7], "bonds_at_the_saddle": "O–C 2.08 Å", "log10_prefactor": 13.3}, {"step": "CO* + O* → CO2*", "rev-vdW-DF2": [0.68, 0.94, 2.1, 3.9, 5.1], "r²SCAN+rVV10": [0.67, 1.07, 0.8, 2.8, 4.1], "optB88-vdW": [0.71, 0.95, 2.0, 3.8, 5.0], "RPBE": [0.76, 0.96, 2.0, 3.7, 5.0], "bonds_at_the_saddle": "O–C 1.75 Å", "log10_prefactor": 12.1}, {"step": "CO2* → CO2(g)", "rev-vdW-DF2": [0.43, 0.43, 11.8, 12.6, 13.1], "r²SCAN+rVV10": [0.75, 0.75, 8.4, 9.8, 10.7], "optB88-vdW": [0.4, 0.4, 12.2, 12.9, 13.1], "RPBE": [-0.47, 0.0, 13.0, 13.1, 13.1], "log10_prefactor": 16.4}, {"step": "CO* → CO(g)", "times": "2", "values": "as above"}, {"step": "C* + F* → CF*", "rev-vdW-DF2": [0.42, 1.39, -1.5, 1.0, 2.9], "r²SCAN+rVV10": [0.61, 1.61, -3.8, -0.9, 1.2], "optB88-vdW": [0.43, 1.4, -1.6, 1.0, 2.8], "RPBE": [0.3, 1.3, -0.6, 1.8, 3.5], "bonds_at_the_saddle": "C–F 1.83 Å", "log10_prefactor": 13.3}, {"step": "F* + H* → HF*", "rev-vdW-DF2": [0.45, 0.83, 5.1, 6.6, 7.6], "r²SCAN+rVV10": [0.67, 0.98, 3.6, 5.3, 6.5], "optB88-vdW": [0.47, 0.88, 4.6, 6.1, 7.2], "RPBE": [0.19, 0.82, 5.3, 6.7, 7.7], "bonds_at_the_saddle": "F–H 1.27 Å", "log10_prefactor": 13.9}, {"step": "HF* → HF(g)", "rev-vdW-DF2": [0.21, 0.21, 11.4, 11.7, 11.8], "r²SCAN+rVV10": [0.3, 0.3, 10.5, 10.9, 11.2], "optB88-vdW": [0.23, 0.23, 11.2, 11.5, 11.7], "RPBE": [0.03, 0.03, 13.0, 13.1, 13.1], "log10_prefactor": 13.5}, {"step": "Rh* → Rh(s)", "values": "as above"}]}, "by_thermodynamics": {"about": "Each reactant's most favourable overall reaction by itself or with the film, whatever its rate, among the calculated solids and this network's gases, by rev-vdW-DF2's free energy at 300 °C.", "Rh(hfac)(CO)2": {"reaction": "2/3 Rh(s) + Rh(hfac)(CO)2(g) → 5/3 RhF3(s) + 5 C(s) + 2 CO2(g) + HF(g)", "electronic energy, and free energy at 200, 300 and 400 °C with each gas at 1 bar, in eV": {"rev-vdW-DF2": [-2.34, -3.23, -3.4, -3.56], "r²SCAN+rVV10": [-3.15, -4.04, -4.2, -4.36], "optB88-vdW": [-2.96, -3.85, -4.02, -4.18], "RPBE": [-0.99, -1.88, -2.05, -2.21]}, "agreement": "The functionals agree on the sign at 300 °C, where they differ by up to 2.15 eV, or 63% of its mean size."}, "SiH4": {"reaction": "2 Rh(s) + SiH4(g) → Rh2Si(s) + 2 H2(g)", "electronic energy, and free energy at 200, 300 and 400 °C with each gas at 1 bar, in eV": {"rev-vdW-DF2": [-2.31, -2.84, -2.94, -3.04], "r²SCAN+rVV10": [-2.44, -2.97, -3.07, -3.17], "optB88-vdW": [-2.1, -2.63, -2.73, -2.83], "RPBE": [-2.12, -2.65, -2.75, -2.85]}, "agreement": "The functionals agree on the sign at 300 °C, where they differ by up to 0.34 eV, or 12% of its mean size."}}, "decomposition_in_the_gas": {"method": "Single points in Gaussian bases in our DFT code, on PBE0-D3(BJ) structures, for the single steps that a search with the learned potential OrbMol-v2 found likeliest. Saddles have transition-state theory's rates, and bonds that break without one a ceiling, from rejoining at every collision. The rates are for 10 Pa of the vapour in 100 Pa of N2, and are forward ones alone, so less is lost where the products rejoin. Surfaces, chains and routes of several steps aren't counted, and can be far faster. Against 5 measured rates of silanes' and aluminium alkyls' eliminations at high pressure, the rates were off by a mean factor of 18.1 in ωB97M-V, 19.8 in PBE0-D3(BJ) and 86.0 in r²SCAN-D4. As free-energy barriers, in ωB97M-V, 8 differences between them of over 0.2 eV (0.68 on average) were 29% off, and 100% had the right sign. So ωB97M-V missed our pass mark (tenfold, with differences under 50% off and 85% right in sign). No transition metal's rate was checked, nor the slowing at low pressure. These rates aren't in the simulation.", "Rh(hfac)(CO)2": {"fastest_at_400_°C": "Rh(hfac)(CO)2 → Rh(hfac)(CO) + CO", "log10 of a ceiling on the calculated channels' forward rate per second at 200, 300 and 400 °C": {"ωB97M-V": [-3.6, 0.2, 2.9], "PBE0-D3(BJ)": [-6.6, -2.2, 0.8], "r²SCAN-D4": [-8.3, -3.6, -0.4], "ωB97M(2)": [-6.4, -2.1, 1.0], "CCSD(T)": [-5.9, -1.6, 1.3]}}, "SiH4": {"fastest_at_400_°C": "SiH4 → SiH2 + H2", "doubts": ["This molecule is one of the check's. At 837 °C and high pressure, ωB97M-V's rate for single molecules is 7.4 times too slow."], "log10 of the calculated channels' forward rate per second at 200, 300 and 400 °C": {"ωB97M-V": [-13.9, -9.4, -6.3], "PBE0-D3(BJ)": [-14.8, -10.2, -6.9], "r²SCAN-D4": [-15.2, -10.5, -7.2], "ωB97M(2)": [-14.9, -10.2, -7.0], "CCSD(T)": [-14.4, -9.8, -6.7]}}}}, "simulated_growth": {"about": "Simulated every 25 °C. Growth is the metal's atoms a nm² in the last cycle, and counts from 0.15. It's unlimited, as in chemical vapour deposition, if it's over 30 or if a dose of the precursor by itself still deposits over a quarter as much after 200 to 1,900 s of it, on the shared steps, which lack any traps or routes that this cycle's add. That deposit may then still be changing, by tenfold or more. What one reactant deposits otherwise is named at about that share, and etching is a net loss of the metal. Such rates assume an endless supply of gas. Self-limited growth needn't be saturated, since the cycle may clear the residues that stop a reactant by itself. A window is where growth is self-limited, the metal's share of the deposit is within 9 at.% of the film's, the precursor doesn't go on depositing with its residues, and no foreign solid is named. One is named only if it's favoured at the end of every dose (in unlimited growth, of the precursor's), among the elements and the incomplete set of compounds, nearly all binary, that were calculated. The face also has to hold over one atom a nm² of each of its foreign elements, even if only in whole ligands, so a solid may be favoured within a window too. Of several, the one that gains most for each of its atoms is named, though another may be more stable. All four functionals put every checked deposition from a halide, a carbonyl or RuO4 too far uphill, by about half of its enthalpy's mean size, so a lack of growth, or etching, may be false even where they agree.", "doubt": "The precursor's carbon has no sink in the model's main runs, so any that stays shuts the face, and limits the growth by assumption. A lack of deposition by the precursor alone, or a window's upper end, is therefore no sign that it's stable. In the other limit, if its carbon can also become graphite with no barrier, which may be too easy, the precursor alone still stops up to 650 °C in rev-vdW-DF2. Other residues, or fragments that don't reach bare C, can still shut the face, so that is no sign of stability either.", "rev-vdW-DF2": {"outcomes": {"50 to 650 °C": "no growth of Rh, with solid Si favoured"}, "°C": [100, 150, 200, 250, 300, 350, 400], "Rh in a cycle": [0, 0, 0, 0, 0, 0, 0], "Rh from the precursor alone, with no sink for its carbon": [0, 0, 0, 0, 0, 0, 0], "Rh from the precursor alone, if its residues can form solids, and its carbon graphite, with no barrier": [0, 0, 0, 0, 0, 0, 0], "C left in broken ligands by its first dose": [7.7, 7.6, 8.8, 9.3, 9.8, 10, 11], "at_400_°C_where_the_cycles_give_no_growth": {"left_on_each_nm2": {"Si*": 18, "CF*": 9.9, "C*": 0.32}, "most_limiting_step": "The face is still slowly filling with C, of which the doses remove less than they bring."}}, "r²SCAN+rVV10": {"outcomes": {"50 to 100 °C": "no growth of Rh, with solid SiO2 favoured", "125 to 650 °C": "no growth of Rh, with solid Si favoured"}, "°C": [100, 150, 200, 250, 300, 350, 400], "Rh in a cycle": [0, 0, 0, 0, 0, 0, 0], "Rh from the precursor alone, with no sink for its carbon": [0, 0.014, 0, 0, 0, 0, 0], "Rh from the precursor alone, if its residues can form solids, and its carbon graphite, with no barrier": [0, 0.011, 0, 0, 0, 0, 0], "C left in broken ligands by its first dose": [8.3, 7.8, 8.0, 9.7, 9.6, 9.8, 10], "at_400_°C_where_the_cycles_give_no_growth": {"left_on_each_nm2": {"Si*": 18, "CF*": 10, "F*": 0.35}, "most_limiting_step": "The face is still slowly filling with C, of which the doses remove less than they bring."}}, "optB88-vdW": {"outcomes": {"50 to 100 °C": "no growth of Rh, with solid Si favoured", "125 °C": "no growth of Rh, with solid SiO2 favoured", "150 to 650 °C": "no growth of Rh, with solid Si favoured"}, "°C": [100, 150, 200, 250, 300, 350, 400], "Rh in a cycle": [0, 0, 0, 0, 0, 0, 0], "Rh from the precursor alone, with no sink for its carbon": [0, 0, 0, 0, 0, 0, 0], "Rh from the precursor alone, if its residues can form solids, and its carbon graphite, with no barrier": [0, 0, 0, 0, 0, 0, 0], "C left in broken ligands by its first dose": [8.2, 8.4, 9.2, 9.5, 10, 10, 10], "at_400_°C_where_the_cycles_give_no_growth": {"left_on_each_nm2": {"Si*": 18, "CF*": 10, "C*": 0.21}, "most_limiting_step": "The face is still slowly filling with C, of which the doses remove less than they bring."}}, "RPBE": {"outcomes": {"50 to 75 °C": "no growth of Rh, with solid SiO2 favoured", "100 to 650 °C": "no growth of Rh, with solid Si favoured"}, "°C": [100, 150, 200, 250, 300, 350, 400], "Rh in a cycle": [0, 0, 0, 0, 0, 0, 0], "Rh from the precursor alone, with no sink for its carbon": [0.0099, 0, 0, 0, 0, 0, 0], "Rh from the precursor alone, if its residues can form solids, and its carbon graphite, with no barrier": [0.01, 0, 0, 0, 0, 0, 0], "C left in broken ligands by its first dose": [5.7, 4.7, 10, 9.9, 7.4, 6.4, 5.5], "at_400_°C_where_the_cycles_give_no_growth": {"left_on_each_nm2": {"Si*": 18, "CF*": 8.4, "C*": 1.1, "F*": 0.12}, "most_limiting_step": "The face is still slowly filling with C and F, of which the doses remove less than they bring."}}, "rev-vdW-DF2, if every adsorbate crowds every other": {"50 to 500 °C": "no growth of Rh, with solid C favoured", "525 to 650 °C": "no growth of Rh, with solid RhSi favoured"}}, "one_simulated_cycle": {"about": "Cycle 100 of rev-vdW-DF2's simulation at 400 °C, on each nm². Only the largest amounts are given.", "doses": [{"dose": "Rh(hfac)(CO)2", "gases_given_off_less_taken_up": {}, "left_after_its_purge": {"Si*": 18, "CF*": 9.9, "C*": 0.32}}, {"dose": "SiH4", "gases_given_off_less_taken_up": {}, "left_after_its_purge": {"Si*": 18, "CF*": 9.9, "C*": 0.32}}]}, "simulated_window_up_to_400_°C": {"rev-vdW-DF2": "none", "r²SCAN+rVV10": "none", "optB88-vdW": "none", "RPBE": "none", "agreement": "No functional has one.", "rev-vdW-DF2, if every adsorbate crowds every other": "none"}}